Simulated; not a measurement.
{"formula": "LiCrP2S7", "space_group": "C2", "property": "relaxed structure and formation energy", "method": {"name": "r²SCAN+rVV10", "program": "dft"}, "notes": ["A learned potential took the relaxation's first steps, and DFT finished it. No distortion of lower symmetry was looked for, except any that an order of spins or orbitals brings, so the crystal may be unstable against one.", "The hull is built from a list of measured and predicted phases of these elements, in the same method. Most of those were relaxed by a learned potential and then loosely by DFT, which in a few left the potential's cell as it was.", "In our tests the cohesive energies of 22 transition metals missed by 0.4 eV per atom on average, and a compound carries its elements' errors in proportion.", "A label such as S1 counts that element's sites, in the structure's order.", "Its gap is called direct or indirect in the zone of the magnetic cell, which is twice as large as the crystal's primitive cell and folds its bands.", "Without a U, the gap in r²SCAN+rVV10 of a compound with moments on an open d shell can be several times too narrow.", "r²SCAN+rVV10 can choose the wrong magnetic order, or give one to a crystal that really has none."], "structure": {"cell": {"a": 8.608, "b": 9.526, "c": 7.935, "beta": 121.54}, "sites": [["Li", "2a", 0, 0, 0], ["Cr", "2b", 0, 0.7129, 0.5], ["P", "4c", 0.1606, 0.0716, 0.4354], ["S", "2b", 0, 0.204, 0.5], ["S", "4c", 0.0257, 0.8933, 0.2937], ["S", "4c", 0.0837, 0.5455, 0.3333], ["S", "4c", 0.1862, 0.1955, 0.2419]], "relaxed_in": "r²SCAN+rVV10", "before_relaxation": {"source": "a calculated one from the Alexandria database", "space_group": "C2", "cell": {"a": 8.687, "b": 9.677, "c": 8.074, "beta": 121.83}, "sites": [["Li", "2a", 0, 0, 0], ["Cr", "2b", 0, 0.7146, 0.5], ["P", "4c", 0.1613, 0.0706, 0.4359], ["S", "2b", 0, 0.1996, 0.5], ["S", "4c", 0.0301, 0.8925, 0.2975], ["S", "4c", 0.081, 0.5498, 0.3355], ["S", "4c", 0.186, 0.1942, 0.2451]]}}, "values": {"formation_energy_eV_per_atom": -0.6, "energy_above_hull_meV_per_atom": 62, "cohesive_energy_eV_per_atom": 3.69, "band_gap_eV": 2.04, "gap_is_direct": false, "least_direct_gap_eV": 2.06, "density_g_per_cm3": 2.07, "volume_Å3_per_atom": 25.21, "magnetic_order": "antiferromagnetic", "kind_of_order_is_decided_in_this_method": true, "net_moment_μB_per_formula_unit": 0.0, "dimensions_of_bonding": 3, "is_polar": true, "nearest_neighbours_Å": {"P–S": 2.01, "Cr–S": 2.39, "Li–S": 2.44}, "neighbours": {"Li": "4 S (2 at 2.44 and 2 at 2.55 Å) [LiS₄, with angles of 83, 86, 131 and 137°]", "Cr": "6 S (2 at 2.39, 2 at 2.41 and 2 at 2.46 Å) [CrS₆ octahedron, angles 84 to 99°]", "P": "4 S at 2.01 to 2.12 Å", "S1": "2 P at 2.12 Å (107° apart)", "S2 and S4": "1 P at 2.03 to 2.04 Å, 1 Li at 2.44 to 2.55 Å and 1 Cr at 2.39 to 2.46 Å", "S3": "1 P at 2.01 Å and 1 Cr at 2.41 Å (P–S–Cr 85°)"}, "lowest_mixture_of_other_formulas": [{"formula": "LiCrP2S6", "space_group": "C2/c", "share_of_atoms": 0.909, "formation_energy_eV_per_atom": -0.729, "structure_is_by_analogy": true}, {"formula": "S", "share_of_atoms": 0.091}], "energy_above_that_mixture_meV_per_atom": 62}, "notes_on_the_results": {"notes": ["Through its 4 S, Li shares edges with 2 P, and corners with 4 Cr. Through its 6 S, Cr shares edges with 2 P, and corners with 4 Li and 2 P. Through its 4 S, P shares edges with 1 Li and 1 Cr, and corners with 1 Cr and 1 P (P–S–P 107°).", "The formation energy is relative to bcc Li, antiferromagnetic bcc Cr, black P (measured enthalpies usually start from red P or else from white P, which lies higher) and orthorhombic S₈.", "Another structure of this formula, one from the Materials Project in space group C2 too, lies 1 meV per atom above the crystal, which counts as a tie, and its volume is about 9% smaller."], "on_the_method": {"known_error": "On compounds with a large volume per atom in our tests, it missed measured formation enthalpies by 0.06 eV per atom and volumes by 1.7% on average. Its competing phases and elements may have used any of our builds. Put on one zero, their energies agreed within 0.13 meV per atom in nine of ten, but about one magnetic run in fifty ended in another state."}}, "run_times": {"relaxation_and_ground_state": ["The learned potential PET-OMat, first guess at the structure, which DFT may not use (11 atoms): 8 s on 4 vCPUs (Intel Xeon).", "r²SCAN+rVV10 single point, 7 runs (11 atoms): from 7 s (36 k-points, spin-polarised, light settings) to 26 s (36 k-points, spin-polarised) on 4 vCPUs, summing to 1.7 min.", "r²SCAN+rVV10 single point, 8 runs (spin-polarised): from 9 s (22 atoms, 18 k-points, light settings) to 21 s (22 atoms, 72 k-points) on 16 vCPUs (Intel Xeon), summing to 1.9 min.", "r²SCAN+rVV10 relaxation (11 atoms, 36 k-points, spin-polarised, 9 steps): 20 s on 16 vCPUs (Intel Xeon).", "r²SCAN+rVV10 single point with band energies, 2 runs (22 atoms, 72 k-points, spin-polarised): 27 s (bands at 38 k-points) and 59 s (bands at 60 k-points) on 16 vCPUs.", "Together these used 66 vCPU-minutes."]}}